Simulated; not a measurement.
{"title": "SiH₂Cl₂(g) → SiHCl₂* + H*, at the two atoms of one dimer (bare Si and bare Si) on Si(001)-2×1, with one P atom in the nearest like top site that isn't bonded to the site", "sort": "dissociative adsorption", "process": "epitaxy on Si from the vapour, or its doping, pretreatment or contamination", "equation": "SiH₂Cl₂(g) → SiHCl₂* + H*", "surface": "Si(001)-2×1, with one P atom in the nearest like top site that isn't bonded to the site: rows of dimers, eight to a cell. It is clean. The site is the two atoms of one dimer (Si and Si), which are bare. In the equation, * marks a group on the surface.", "molecules": ["dichlorosilane"], "series": [{"series": "dissociative adsorption, as a guest atom changes (reaction: SiH₂Cl₂(g) → SiHCl₂* + H*; crystal: Si; face: (001)-2×1; cover of the other sites: none; at the two atoms of one dimer (bare Si and bare Si))", "what_changes": "a guest atom", "here": "with one P atom in the nearest like top site that isn't bonded to the site"}, {"series": "dissociative adsorption, as the reaction changes (crystal: Si; face: (001)-2×1; cover of the other sites: none; a guest atom: with one P atom in the nearest like top site that isn't bonded to the site; at the two atoms of one dimer (bare Si and bare Si))", "what_changes": "the reaction", "here": "SiH₂Cl₂(g) → SiHCl₂* + H*"}], "method": {"slab": "The slab has 7 atomic layers, and was built at the bulk's r²SCAN+rVV10 lattice constants. Its lowest two layers are held, as is the underside's ending of H. The top's reconstruction and cover were chosen, and weren't tested against others. For this record DFT relaxed all but the 64 held atoms of the slab's 144 (Si₁₁₁PH₃₂), in a periodic cell of 15.37 by 15.37 Å at 90° (2.36 nm²) that is 25 Å high.", "dft": "Plane-wave PAW DFT in our DFT code, with a cutoff of 510 eV (around which the plane waves fade out), the single k-point (0.25, 0.25), Gaussian smearing of 0.02 eV and a dipole correction. Each gas is one molecule in a box, at the same cutoff. Structures were converged on r²SCAN+rVV10's own forces, to 0.03 eV/Å unless a doubt says otherwise, by our optimiser, in which a learned potential only chooses the next point. Each energy is then a single point with a search for lower electronic states, magnetic ones included. The values in HSE06-D3(BJ), rev-vdW-DF2 and RPBE are such single points on r²SCAN+rVV10's structures, and not those methods' own minima or saddles. RPBE has no dispersion term, so can put a state that dispersion binds, as it does a large adsorbed molecule, far too high.", "search": "Paths were searched with the potential PET-MAD (PET-MAD-S 1.6, learned from r²SCAN without spin), with D3(BJ) added. From 2 choices of reacting atoms it relaxed 210 poses with the bonds half made, tried to climb from 29 of them to saddles, and drove the bonds from 20 other starts, and found 14 paths, repeats included. Some of those tries were on this slab with its other bare atoms of group IV capped by H, since the potential can let them catch the fragments. A saddle from there was only a first guess on the bare slab. 3 of the lowest paths were then tried in DFT. The record gives one that runs downhill from the gas if there is one, and otherwise the lowest, preferring those without side reactions. Each saddle has a negative curvature in DFT, and was followed down on both sides. A lower path, or another reaction altogether, may exist. Any barrier between the gas and the path's start wasn't searched for in DFT.", "zero_point_terms": "They are harmonic, from the vibrations of 11 atoms at and around the reacting bonds, with all the others held. Each is for r²SCAN+rVV10's own states, and needn't suit a method whose value is between others.", "warnings": "The optimiser's points go through the program's interface for dynamics, which can warn of a trajectory's energy whenever the search jumps to an unrelated structure. A real change of electronic state at a given structure shows against its single point, and is then listed as a doubt."}, "known_errors": ["This sort of step missed our check against measurements. Against 3 measured activation energies of hydrides' and HCl's sticking on Si(001) and Ge(001), with zero-point terms added and the lowest of our mechanisms for each, r²SCAN+rVV10 was off by 0.33 eV on average (98% of their mean size), and too low in each. On the same structures the error was 0.26 eV (77%) in HSE06-D3(BJ), 0.21 eV (62%) in rev-vdW-DF2, 0.19 eV (57%) in RPBE. An apparent activation energy of sticking is only a rough measure of the saddle's energy from the gas.", "In 94 random steps of this kind, a second search with two to four times the tries found a path more than 0.1 eV lower, or one with no barrier, in 6, where barriers averaged 1.0 eV. Six slower ones hadn't ended, and neither search can find a mechanism that wasn't among its routes.", "On our structures, mostly of non-metals, VASP's single points repeated 133 of r²SCAN+rVV10's barriers to 0.008 eV on average (1% of their mean size), and 159 reaction energies to 0.012 eV (1%). A finer k-mesh moved such values by under 0.01 eV on average (under 1%), and by 0.17 eV at most.", "Energies are electronic ones, extrapolated to no smearing, with no zero-point, thermal or entropy terms and no spin–orbit coupling. They hold for this slab and coverage, and the slab's size wasn't varied for this case."], "doubts": ["Some of these results are doubtful; see the notes after them."], "reacting_bonds": {"site_and_mechanism": "SiHCl₂ goes to a surface Si atom and H to the other", "bonds_to_form": ["Si145–Si11", "H148–Si12"], "bonds_to_break": ["Si145–H148"]}, "outcome": "One saddle was found on the path.", "values": [{"quantity": "barrier", "definition": "The energy of the saddle less that of the adsorbed complex. The path itself starts 0.08 eV above the latter, and no barrier between those two was calculated.", "eV": {"r²SCAN+rVV10": 0.24, "HSE06-D3(BJ)": 0.27, "rev-vdW-DF2": 0.34, "RPBE": 0.18}, "agreement": "The slab's 3 methods with dispersion span 0.10 eV, or 42% of r²SCAN+rVV10's value.", "zero_point_term_to_add_eV": {"r²SCAN+rVV10": -0.02}}, {"quantity": "saddle's energy from the gas", "definition": "The energy of the saddle less that of the reactants apart. It's negative where the saddle lies below the gas's level.", "eV": {"r²SCAN+rVV10": -0.21, "HSE06-D3(BJ)": -0.37, "rev-vdW-DF2": -0.13, "RPBE": 0.39}, "agreement": "The slab's 3 methods with dispersion agree on the sign, and span 0.24 eV, or 114% of r²SCAN+rVV10's value. RPBE, without dispersion, has the opposite sign to r²SCAN+rVV10.", "zero_point_term_to_add_eV": {"r²SCAN+rVV10": -0.01}}, {"quantity": "reverse barrier", "definition": "The energy of the saddle less that of the path's end.", "eV": {"r²SCAN+rVV10": 2.2, "HSE06-D3(BJ)": 2.19, "rev-vdW-DF2": 2.09, "RPBE": 2.08}, "agreement": "The slab's 3 methods with dispersion span 0.11 eV, or 5% of r²SCAN+rVV10's value.", "zero_point_term_to_add_eV": {"r²SCAN+rVV10": -0.03}}, {"quantity": "largest rise", "definition": "Each method's own largest rise from one state to a later one, between the reactants and the products, among the states that it calculated. In r²SCAN+rVV10 it's from the adsorbed complex to the saddle.", "eV": {"r²SCAN+rVV10": 0.24, "HSE06-D3(BJ)": 0.27, "rev-vdW-DF2": 0.34, "RPBE": 0.39}, "agreement": "The slab's 3 methods with dispersion span 0.10 eV, or 42% of r²SCAN+rVV10's value.", "zero_point_term_to_add_eV": {"r²SCAN+rVV10": -0.02}}, {"quantity": "adsorption energy", "definition": "The energy of the adsorbed complex less that of the reactants apart. It's negative where the gas binds, before it reacts. Only places near the reacting sites were searched.", "eV": {"r²SCAN+rVV10": -0.46, "HSE06-D3(BJ)": -0.64, "rev-vdW-DF2": -0.47, "RPBE": 0.21}, "agreement": "The slab's 3 methods with dispersion agree on the sign, and span 0.18 eV, or 39% of r²SCAN+rVV10's value. RPBE, without dispersion, has the opposite sign to r²SCAN+rVV10.", "zero_point_term_to_add_eV": {"r²SCAN+rVV10": 0.01}}, {"quantity": "reaction energy", "definition": "The energy of the path's end less that of the reactants apart. It's negative where the step releases energy. The product is the minimum in which this path ends, and may not be the lowest.", "eV": {"r²SCAN+rVV10": -2.42, "HSE06-D3(BJ)": -2.56, "rev-vdW-DF2": -2.22, "RPBE": -1.69}, "agreement": "The slab's 3 methods with dispersion agree on the sign, and span 0.34 eV, or 14% of r²SCAN+rVV10's value. RPBE, without dispersion, has the same sign as r²SCAN+rVV10.", "zero_point_term_to_add_eV": {"r²SCAN+rVV10": 0.02}}, {"quantity": "reaction energy to the lowest product found", "definition": "The same equation's energy, to the lowest product of a separate search over sites and conformers, which a learned potential proposed and DFT relaxed. No path to that product was calculated. This case's series take this value. Its route or site, before it relaxed: SiHCl₂ goes to a surface Si atom and H to the other. In it Si11 is bonded to Si145, Si27, Si23 and Si12; Si12 is bonded to H148, Si24, Si28 and Si11; Si145 is bonded to H149, Cl146, Cl147 and Si11; H148 is bonded to Si12.", "eV": {"r²SCAN+rVV10": -2.53, "HSE06-D3(BJ)": -2.68, "rev-vdW-DF2": -2.33, "RPBE": -1.67}, "agreement": "The slab's 3 methods with dispersion agree on the sign, and span 0.35 eV, or 14% of r²SCAN+rVV10's value. RPBE, without dispersion, has the same sign as r²SCAN+rVV10."}], "rate_constants": {"about": "log₁₀ of rates in s⁻¹ over one saddle at one site, by harmonic transition-state theory. Each takes its method's energies, and r²SCAN+rVV10's quantum vibrations of the atoms that the zero-point terms cover, with those under 50 cm⁻¹ raised to that. The spread is that of the methods with dispersion. It isn't the whole error, since tunnelling, other paths, anharmonic motion and the other atoms' entropy are left out. None is given where a barrier is too low for the theory, or from a molecule that the method binds by under 3kT. They haven't been checked against measurements, and aren't rates of growth or etching.", "tables": [{"of": "From the gas over the saddle. It's for a free site and an ideal gas at 1 Torr, and holds while adsorbed molecules mostly desorb again. None is given where they would mostly fill the site.", "rates": [{"celsius": 400, "log10_per_second": {"r²SCAN+rVV10": 2.3, "HSE06-D3(BJ)": 3.5, "rev-vdW-DF2": 1.7, "RPBE": -2.2}, "spread_in_decades": 1.8}, {"celsius": 600, "log10_per_second": {"r²SCAN+rVV10": 2.2, "HSE06-D3(BJ)": 3.0, "rev-vdW-DF2": 1.7, "RPBE": -1.3}, "spread_in_decades": 1.3}, {"celsius": 800, "log10_per_second": {"r²SCAN+rVV10": 2.1, "HSE06-D3(BJ)": 2.8, "rev-vdW-DF2": 1.7, "RPBE": -0.8}, "spread_in_decades": 1.1}, {"celsius": 1000, "log10_per_second": {"r²SCAN+rVV10": 2.0, "HSE06-D3(BJ)": 2.6, "rev-vdW-DF2": 1.7, "RPBE": -0.4}, "spread_in_decades": 0.9}]}, {"of": "From the adsorbed complex over the saddle. The molecule can desorb instead, so this doesn't rank gases by how readily they react.", "rates": [{"celsius": 400, "log10_per_second": {"r²SCAN+rVV10": 9.8, "HSE06-D3(BJ)": 9.5, "rev-vdW-DF2": 9.0, "RPBE": null}, "spread_in_decades": 0.8}, {"celsius": 600, "log10_per_second": {"r²SCAN+rVV10": 10.1, "HSE06-D3(BJ)": 10.0, "rev-vdW-DF2": 9.6, "RPBE": null}, "spread_in_decades": 0.5}, {"celsius": 800, "log10_per_second": {"r²SCAN+rVV10": 10.4, "HSE06-D3(BJ)": 10.2, "rev-vdW-DF2": 9.9, "RPBE": null}, "spread_in_decades": 0.5}, {"celsius": 1000, "log10_per_second": {"r²SCAN+rVV10": 10.5, "HSE06-D3(BJ)": 10.4, "rev-vdW-DF2": 10.2, "RPBE": null}, "spread_in_decades": 0.3}]}, {"of": "Backwards from the path's end over the saddle.", "rates": [{"celsius": 400, "log10_per_second": {"r²SCAN+rVV10": -3.4, "HSE06-D3(BJ)": -3.3, "rev-vdW-DF2": -2.6, "RPBE": -2.5}, "spread_in_decades": 0.8}, {"celsius": 600, "log10_per_second": {"r²SCAN+rVV10": 0.3, "HSE06-D3(BJ)": 0.4, "rev-vdW-DF2": 1.0, "RPBE": 1.0}, "spread_in_decades": 0.7}, {"celsius": 800, "log10_per_second": {"r²SCAN+rVV10": 2.7, "HSE06-D3(BJ)": 2.7, "rev-vdW-DF2": 3.2, "RPBE": 3.2}, "spread_in_decades": 0.5}, {"celsius": 1000, "log10_per_second": {"r²SCAN+rVV10": 4.3, "HSE06-D3(BJ)": 4.3, "rev-vdW-DF2": 4.7, "RPBE": 4.8}, "spread_in_decades": 0.4}]}]}, "notes": ["HSE06-D3(BJ)'s values are less sure, since the program warned of the surface before the step, the saddle, the path's end and the adsorbed complex (dispersion reference change)."], "states": {"about": "All of these are r²SCAN+rVV10's, unless a key names another method. An atom's number is its place in the cell, and a bonded neighbour is any atom within about 1.3 times the sum of the covalent radii, which at a saddle can be a mere contact. Energies count from the surface before the step, with any arriving gas far away. An imaginary wavenumber is from DFT's curvature along a direction that the optimiser's model gave, so its size is a lower limit. Stiff vibrations are the harmonic ones above 1300 cm⁻¹, of the atoms around the reacting bonds alone. Bader's charges are left out where their basins were doubtful, and on a slab with covalent bonds between like atoms, where their signs can mislead. Löwdin's are on another scale, and are too positive by the electrons that their orbitals miss, as their mean shows. Atoms' moments are Hirshfeld's. A slab's gap and edges are those of the whole thin slab at its k-points, surface states and underside included, so they aren't the material's own. Those points omit Γ, so they can overstate even the slab's gap, and serve only to compare states. Where a molecule has no bound empty level, its LUMO is a state of its box. The dipole is the whole cell's, and is positive where its positive end is on top.", "in_order": [{"state": "the surface before the step", "is": "a minimum", "bonded_neighbours_Å": {"Si11": "Si12 2.31, Si27 2.39, Si23 2.40", "Si12": "Si11 2.31, Si24 2.32, Si28 2.33"}, "loewdin_charges_e": {"Si11": -0.13, "Si12": 0.22, "mean of all atoms": 0.04}, "moments_muB": {"cell": 1.0, "Si8": 0.55}, "gap_eV": {"r²SCAN+rVV10": 0.59, "HSE06-D3(BJ)": 0.95}, "band_edges_from_the_vacuum_eV": {"r²SCAN+rVV10": {"highest_filled": -5.33, "lowest_empty": -4.73}, "HSE06-D3(BJ)": {"highest_filled": -5.48, "lowest_empty": -4.53}}, "dipole_e_Å": -0.34}, {"state": "the arriving gas", "is": "a molecule of SiH₂Cl₂", "lengths_Å": {"Si145–H148": 1.47}, "stiff_vibrations_per_cm": [2268, 2280], "bonded_neighbours_Å": {"Si145": "H148 1.47, H149 1.47, Cl146 2.04, Cl147 2.04", "H148": "Si145 1.47"}, "loewdin_charges_e": {"Si145": 0.97, "H148": -0.08, "mean of all atoms": 0.07}, "homo_lumo_gap_eV": {"r²SCAN+rVV10": 7.38, "HSE06-D3(BJ)": 8.03}}, {"state": "the adsorbed complex", "is": "a minimum off the path, the lowest that was found with the gas whole, which may lie at another site", "energy_eV": -0.46, "lengths_Å": {"Si145–H148": 1.47, "Cl147–Si4": 3.12, "Cl146–Si5": 3.74}, "stiff_vibrations_per_cm": [2263, 2289], "bonded_neighbours_Å": {"Si4": "Si20 2.32, Si32 2.33, Si3 2.33", "Si5": "Si17 2.33, Si21 2.33, Si6 2.34", "Si145": "H148 1.47, H149 1.47, Cl146 2.05, Cl147 2.06", "Cl146": "Si145 2.05", "Cl147": "Si145 2.06", "H148": "Si145 1.47"}, "loewdin_charges_e": {"Si4": 0.23, "Si5": 0.23, "Si145": 0.94, "Cl146": -0.22, "Cl147": -0.19, "H148": -0.06, "mean of all atoms": 0.04}, "moments_muB": {"cell": 1.0, "Si8": 0.52}, "gap_eV": {"r²SCAN+rVV10": 0.59, "HSE06-D3(BJ)": 0.95}, "dipole_e_Å": -0.02}, {"state": "the path's start", "is": "a minimum", "energy_eV": -0.38, "lengths_Å": {"Si145–Si11": 3.76, "H148–Si12": 1.85, "Si145–H148": 1.53}}, {"state": "the saddle", "is": "a saddle", "energy_eV": -0.21, "lengths_Å": {"Si145–Si11": 2.88, "H148–Si12": 1.66, "Si145–H148": 1.62}, "angles_deg": {"H148–Si145–Si11": 82, "Si145–H148–Si12": 116}, "imaginary_wavenumber_per_cm": 92, "stiff_vibrations_per_cm": [1303, 1595, 2270], "bonded_neighbours_Å": {"Si11": "Si12 2.37, Si27 2.38, Si23 2.39, Si145 2.88", "Si12": "H148 1.66, Si24 2.34, Si28 2.35, Si11 2.37, Si145 2.78", "Si145": "H149 1.47, H148 1.62, Cl146 2.03, Cl147 2.08, Si12 2.78, Si11 2.88", "H148": "Si145 1.62, Si12 1.66"}, "loewdin_charges_e": {"Si11": -0.19, "Si12": 0.24, "Si145": 0.95, "H148": -0.06, "mean of all atoms": 0.04}, "moments_muB": {"cell": 1.0, "Si8": 0.56}, "gap_eV": {"r²SCAN+rVV10": 0.63, "HSE06-D3(BJ)": 1.0}, "dipole_e_Å": -0.35}, {"state": "the path's end", "is": "a minimum", "energy_eV": -2.42, "lengths_Å": {"Si145–Si11": 2.33, "H148–Si12": 1.49, "Si145–H148": 3.89}, "stiff_vibrations_per_cm": [2169, 2208], "bonded_neighbours_Å": {"Si11": "Si145 2.33, Si27 2.37, Si23 2.38, Si12 2.41", "Si12": "H148 1.49, Si24 2.35, Si28 2.36, Si11 2.41", "Si145": "H149 1.48, Cl146 2.05, Cl147 2.06, Si11 2.33", "H148": "Si12 1.49"}, "loewdin_charges_e": {"Si11": -0.02, "Si12": 0.17, "Si145": 0.81, "H148": -0.03, "mean of all atoms": 0.04}, "moments_muB": {"cell": 1.0, "Si8": 0.57}, "gap_eV": {"r²SCAN+rVV10": 0.61, "HSE06-D3(BJ)": 0.98}, "dipole_e_Å": -0.43}]}, "structures": {"about": "Positions in Å of the reacting groups and the atoms that hold them, with the vacuum along +z. The slab is periodic in its plane, so two bonded atoms may be printed a cell apart. The minima and saddles are r²SCAN+rVV10's.", "the path's start": "Si11 8.26 7.62 15.26; Si12 10.53 7.71 14.62; Si23 7.85 5.76 13.78; Si24 11.40 5.74 13.74; Si27 7.79 9.47 13.81; Si28 11.40 9.72 13.77; Si145 11.09 7.86 17.71; Cl146 10.53 6.00 18.26; Cl147 12.83 8.41 18.60; H148 11.46 7.77 16.22; H149 10.03 8.86 17.92", "the saddle": "Si11 8.28 7.62 15.17; Si12 10.60 7.71 14.66; Si23 7.85 5.72 13.77; Si24 11.40 5.72 13.74; Si27 7.78 9.50 13.80; Si28 11.40 9.73 13.77; Si145 10.08 7.90 17.39; Cl146 9.46 6.08 18.04; Cl147 11.67 8.35 18.65; H148 11.18 7.73 16.22; H149 9.26 9.11 17.52", "the path's end": "Si11 8.42 7.64 14.95; Si12 10.82 7.71 14.99; Si23 7.84 5.67 13.73; Si24 11.40 5.78 13.76; Si27 7.79 9.57 13.73; Si28 11.40 9.67 13.81; Si145 7.49 7.81 17.07; Cl146 8.38 6.49 18.36; Cl147 7.79 9.73 17.76; H148 11.32 7.67 16.40; H149 6.03 7.57 17.12"}, "notes_on_the_results": {"doubts": ["The program warned of the lowest product in HSE06-D3(BJ) (dispersion reference change)."]}, "run_times": ["relaxations with the learned potential PET-MAD and D3(BJ) (144 atoms): 66 s on 8 vCPUs (AMD EPYC).", "r²SCAN+rVV10 relaxation in our DFT code, with the learned potential PET-MAD choosing the steps, 13 runs (144 to 149 atoms): 147 to 1,811 s each on 16 vCPUs (AMD EPYC, Intel Xeon).", "r²SCAN+rVV10 single point in our DFT code, with a search for lower electronic states, 16 runs (144 to 149 atoms): 109 to 776 s each on 16 vCPUs (AMD EPYC, AMD EPYC 9755, Intel Xeon, Intel Xeon 6975P-C).", "search for the step's paths with the learned potential PET-MAD and D3(BJ), 2 runs (149 to 162 atoms): 1,801 to 3,786 s each on 16 vCPUs (AMD EPYC, Intel Xeon).", "r²SCAN+rVV10 relaxation of a molecule in our DFT code, with the learned potential PET-MAD choosing the steps (5 atoms): 17 s on 8 vCPUs (AMD EPYC).", "r²SCAN+rVV10 single point of a molecule in our DFT code, with a search for lower electronic states (5 atoms): 21 s on 8 vCPUs (AMD EPYC).", "r²SCAN+rVV10 search for saddles and their ends in our DFT code, with the learned potential PET-MAD choosing the steps (149 atoms): 1,902 s on 16 vCPUs (AMD EPYC).", "search for the lowest product with the learned potential PET-MAD and D3(BJ) (149 atoms): 387 s on 16 vCPUs (Intel Xeon).", "rev-vdW-DF2 single point in our DFT code, with a search for lower electronic states, 2 runs (144 to 149 atoms): 82 to 211 s each on 16 vCPUs (AMD EPYC, AMD EPYC 9755).", "RPBE single point in our DFT code, with a search for lower electronic states, 2 runs (144 to 149 atoms): 92 to 168 s each on 16 vCPUs (AMD EPYC, AMD EPYC 9755).", "HSE06-D3(BJ) single point in our DFT code, with a search for lower electronic states (149 atoms): 24 s on one H100.", "rev-vdW-DF2 single point of a molecule in our DFT code, with a search for lower electronic states (5 atoms): 11 s on 8 vCPUs (AMD EPYC).", "RPBE single point of a molecule in our DFT code, with a search for lower electronic states (5 atoms): 7 s on 8 vCPUs (AMD EPYC).", "HSE06-D3(BJ) single point of a molecule in our DFT code, with a search for lower electronic states (5 atoms): 16 s on 8 vCPUs (AMD EPYC).", "HSE06-D3(BJ) single point in our DFT code, with a search for lower electronic states (144 atoms): 18 s on one H200.", "rev-vdW-DF2 single points on 3 structures in our DFT code, with a search for lower electronic states (149 atoms): 320 s on 16 vCPUs (AMD EPYC).", "RPBE single points on 3 structures in our DFT code, with a search for lower electronic states (149 atoms): 324 s on 16 vCPUs (Intel Xeon).", "HSE06-D3(BJ) single points on 3 structures in our DFT code, with a search for lower electronic states (149 atoms): 56 s on one H200.", "r²SCAN+rVV10 force constants by finite differences in our DFT code, 4 runs (144 to 149 atoms): 914 to 1,642 s each on 16 vCPUs (AMD EPYC).", "r²SCAN+rVV10 force constants by finite differences in our DFT code (5 atoms): 58 s on 8 vCPUs (AMD EPYC)."]}